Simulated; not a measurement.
{"formula": "Mg2ZnN2", "space_group": "I4/mmm", "property": "point defect", "of": {"defect": "Zn on N's site"}, "method": {"name": "DD-RSH-CAM supercell at one k-point, with the atoms held where r²SCAN left them after a search in PBEsol, and corrected for its size", "program": "VASP 6.6.1, with our DFT code for the band gap and the permittivities, and pydefect 0.10.1 for the correction"}, "notes": ["Charges from +3 to −3 were calculated, in a supercell of 65 atoms whose images lie 10.0 Å apart. There, at one mean-value k-point, away from Γ, VASP relaxed 23 defect structures with PBEsol, and then, with r²SCAN, the best at each charge that the defect held. A relaxation stops, often at its first step in the second functional, once it is predicted to gain under 4 meV more in the first or 8 meV in the second, and that gain is counted. One that runs out of steps may have up to 50 meV left. The size correction (after Kumagai and Oba) uses a static permittivity of 11.7 to 12.7 by axis."], "caution": "Some of these results are doubtful; see the notes after them.", "structure": {"cell": {"a": 3.128, "c": 12.132}, "sites": [["Mg", "4e", 0, 0, 0.3277], ["Zn", "2a", 0, 0, 0], ["N", "4e", 0, 0, 0.1504]], "relaxed_in": "r²SCAN", "starting_structure": "a calculated one, made by putting other elements into a structure from the Materials Project or the Crystallography Open Database and relaxing it with the learned potential PET-OMat"}, "values": {"stable_charges": null, "transition_levels": null}, "ground_state": {"method": "r²SCAN", "program": "our DFT code", "energy_above_hull_meV_per_atom": 62, "magnetic_order": "none"}, "notes_on_the_results": {"notes": ["VASP then ran DD-RSH-CAM on six of the defect's structures and on the perfect cell, with the atoms held. Those are the states that were stable in r²SCAN or might become so, and the hybrid hasn't tested any other charge. The valence-band top is the perfect cell's highest level, moved by r²SCAN's step from its k-point to the true top, and the gap of 1.8 eV is DD-RSH-CAM's by our DFT code. DD-RSH-CAM's share of exact exchange falls from 100% at short range to 16% at long range, which is the inverse of the crystal's electronic permittivity, and is half way between at 0.4 Å.", "Its levels in DD-RSH-CAM aren't settled, since at a charge of 0 a carrier has a wide orbital, which in so small a cell gains up to 0.3 eV too much by exchange with itself.", "Counting from the valence-band top, the study from r²SCAN's energies, in HSE06's gap of 1.3 eV, has (+3/+2) at 0.72 eV; (+2/+1) at 1.04 eV; (+1/0) shallow, about 0.038 eV from the conduction-band bottom by a hydrogen-like model. That puts (+3/+2) 0.62 eV and (+2/+1) 0.30 eV below HSE06's conduction-band bottom.", "These further numbers aren't settled. By DD-RSH-CAM's own states, at +3, +2, +1, 0, −1 and −2, (+3/+2) lies 0.83 eV below the conduction-band bottom, (+2/+1) lies 0.36 eV below the conduction-band bottom and (+1/0) lies 0.16 eV below the conduction-band bottom. The energy of so spread an electron depends on the cell. At its one k-point, the perfect crystal's lowest empty level lies 0.27 eV above the conduction-band bottom, and the electron gains up to 0.32 eV by exchange with itself.", "The remaining notes are on the crystal's structure and ground state.", "The crystal lies 62 meV per atom above another structure of this formula, one from our own calculations in space group I4/mmm too but with its atoms arranged differently.", "At its size, the gap in r²SCAN is typically 20 to 40% too narrow, by our tests, and can be under half the real one."], "on_the_method": {"known_error": "This sort of defect wasn't checked systematically, but donors' levels deeper than 0.1 eV were 0.4 eV from measured ones on average, and anion vacancies' 0.2 eV."}}, "run_times": {"this_property": ["Our DFT code, r²SCAN DFPT permittivity and Born charges with their ground state (5 atoms, 400 k-points, further k-points of its own for the field's response): 21 s on 4 vCPUs (AMD EPYC).", "Our DFT code, RPA@r²SCAN dielectric matrix at one q-point with its ground state (5 atoms, 9 k-points, 533 empty bands, 150 eV screening cutoff): 6 s on 4 vCPUs (Intel Xeon).", "Our DFT code, DD-RSH-CAM single point (5 atoms, 243 k-points): 16 s on 16 vCPUs (Intel Xeon).", "Our DFT code, DD-RSH-CAM's screened stand-in single point with band energies (5 atoms, 243 k-points, bands at 2 k-points): 18 s on 16 vCPUs (Intel Xeon).", "Our DFT code, r²SCAN single point (5 atoms, 144 k-points): 3 s on 4 vCPUs (Intel Xeon Platinum 8488C).", "Our DFT code, HSE06 single point with band energies (5 atoms, 243 k-points, bands at 2 k-points): 17 s on 16 vCPUs (Intel Xeon).", "Our DFT code, r²SCAN single point with band energies (5 atoms, 486 k-points, bands at 4 k-points): 3 s on 4 vCPUs (Intel Xeon 6975P-C).", "Our DFT code, r²SCAN DFPT Γ-point phonons, permittivity and Born charges with their ground state (5 atoms, 400 k-points, further k-points of its own for the field's response): 14 s on 16 vCPUs (AMD EPYC).", "pydefect, finite-size charge corrections, 32 runs: 1 to 4 s each on 4 vCPUs, summing to 75 s.", "Its runs, timed or not, include those on the perfect crystal, and the semilocal search for the defect's structures."]}}